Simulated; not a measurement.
{"fragment": "Al(C2H5)2(dmap)", "formula": "AlC9H22NO", "abbreviations": {"dmap": "1-dimethylamino-2-propoxide, C5H12NO"}, "face": "NiAl(110)", "about": "Part of a network of reactions for the thermal atomic layer deposition of NiAl on itself. The slab was cut from the crystal at rev-vdW-DF2's lattice (a = 2.881 Å), and is 6.2 Å thick, with its lowest 50% of atoms held and Al and Ni outermost. In rev-vdW-DF2 it had the lowest surface energy of 8 endings of 5 low-index faces that aren't polar, each in its smallest cell, at chemical potentials midway between those of the film's equilibria with its two neighbouring solids. In rev-vdW-DF2's tests of this slab with Cl, CO and an adatom, a finer k-mesh than the energies' moved an energy of adsorption by up to 0.02 eV (1.2%), a wider cell (where the site was the same) by 0.01 eV (1.1%), and more held layers by 0.04 eV (2.9%), where the percentages are of those energies' mean size.", "method": "Plane-wave PAW DFT. rev-vdW-DF2 made the structures and vibrations, from starts that learned potentials proposed, and r²SCAN+rVV10, optB88-vdW and RPBE are single points on those structures. optB88-vdW is close kin to rev-vdW-DF2, so their agreement shows little, and RPBE has no dispersion, so it binds large fragments too weakly. A star marks what is adsorbed. Each fragment is alone in its cell on a clean face, where a film that grows is crowded and rough. Energies are electronic, with no zero-point energy unless they say so. The slab is Al56Ni56, with its lowest 56 atoms held, in a cell of 1.64 nm² by 25 Å, with a dipole correction. Its k-mesh is 2×2 shifted for structures and 3×3 for energies, which are extrapolated from a Gaussian smearing of 0.2 eV. Each energy had a search for lower electronic states. rev-vdW-DF2's also tested for a magnet, and the other methods have spin only where it found one. Free molecules and solids were relaxed in rev-vdW-DF2 too, in cells and meshes of their own, and each method has one cutoff for them and the slab. Atoms count as bonded within 1.22 times the sum of their covalent radii plus 0.1 Å, and hollows of different stacking aren't told apart. Wavenumbers are with the slab held still, so by the reduced mass the stretch of a bond to one of its atoms is too low, by up to about half where that atom is much the lighter.", "search": "The learned potential PET-MAD relaxed 112 starts, which were made by docking it at random sites. It then tried 96 changes to the lowest. Another learned potential relaxed 144 more starts. DFT relaxed 4 of the proposed structures.", "known_errors": ["Against 9 binding energies of H, O and small molecules on Ru, Rh and Ir, derived from measurements, the mean absolute error was 0.33 eV (29% of the mean size) in rev-vdW-DF2, 0.49 (43%) in r²SCAN+rVV10, 0.33 (29%) in optB88-vdW and 0.29 (25%) in RPBE. In rev-vdW-DF2, all of them were too strong. RPBE's error is mostly that of NH₃ and two alkanes, which it binds too weakly or not at all. In rev-vdW-DF2, 7 differences between them of over 0.2 eV (0.61 on average) were 25% off, and 100% had the right sign. So rev-vdW-DF2 missed our pass mark (0.2 eV and 25%, with differences under 50% off and 85% right in sign). Trends between faces are barely tested. No measured case had a halogen, a precursor or a large ligand, or was on Mo or a compound.", "In all 26 whole reactions that were checked against tabulated enthalpies (of metal halides, carbonyls and RuO₄), all four methods put the way from the gaseous precursor to the film too far uphill, by a mean 1.6 to 1.9 eV a molecule (47% to 57% of the mean size). Their spread doesn't show this error, and how it's shared among the steps is unknown.", "A random 75 early fragments were searched again, about three times as hard and from another seed. In rev-vdW-DF2 that found a state over 0.1 eV lower (3% of a mean formation energy) in 6 of them, by at most 0.8 eV. The larger ones among them had had about 50 to 65 starts on PET-MAD, where later ones have 112."], "first_starts_that_became_something_else_on_PET-MAD": {"Al(C2H5)(dmap)* + C2H5*": 6}, "adsorption_energy_eV": {"reaction": "Al(C2H5)2(dmap)(g) → Al(C2H5)2(dmap)*", "rev-vdW-DF2": -1.71, "r²SCAN+rVV10": -1.85, "optB88-vdW": -1.85, "RPBE": 0.26, "range": "2.11 eV, 149% of their mean size (0.14 eV without RPBE)", "signs": "differ, but only by RPBE's"}, "formation_energy_eV": {"reaction": "Al(solid) + 9 CH4(g) + H2O(g) + NH3(g) → Al(C2H5)2(dmap)* + 9.5 H2(g)", "rev-vdW-DF2": 4.09, "r²SCAN+rVV10": 4.72, "optB88-vdW": 3.61, "RPBE": 8.03, "range": "4.42 eV, 86% of their mean size (1.11 eV without RPBE)", "signs": "agree"}, "desorption": {"about": "Whole, by detailed balance with an ideal gas, assuming that every collision sticks with no barrier, on 15 sites a nm². It may react sooner. The adsorbate's atoms vibrate harmonically on a rigid slab, with imaginary modes and those under 50 cm⁻¹ raised to that, which understates the entropy of what is loosely bound.", "°C": [200, 300, 400], "rev-vdW-DF2_zero_point_change_on_adsorbing_eV": -0.0, "free_energy_of_adsorption_at_10_Pa_eV": {"rev-vdW-DF2": [-0.21, 0.09, 0.4], "r²SCAN+rVV10": [-0.36, -0.05, 0.25], "optB88-vdW": [-0.35, -0.05, 0.25]}, "log10_rate_constant_per_s": {"rev-vdW-DF2": [1.5, 4.6, 6.7], "r²SCAN+rVV10": [0.0, 3.3, 5.6], "optB88-vdW": [0.0, 3.3, 5.6], "range": [1.5, 1.3, 1.1]}, "unbound_at_this_structure_or_too_weakly_bound_for_a_rate_in": ["RPBE"]}, "in_rev-vdW-DF2": {"bonded": "Al to 1 Al and 1 Ni; O to 1 Al; N to 1 Al", "bonds_to_the_slab_Å": {"Al1–Ni(s)": [2.49], "Al1–Al(s)": [2.99], "O22–Al(s)": [1.88], "N26–Al(s)": [2.23]}, "own_bonds_Å": {"Al1–C2": 2.01, "C2–C5": 1.53, "Al1–C9": 2.01, "C9–C12": 1.53, "C16–C20": 1.52, "Al1–O22": 1.92, "C20–O22": 1.45, "C20–C23": 1.53, "C23–N26": 1.5, "N26–C27": 1.48, "N26–C31": 1.48}, "bader_charge_e": -0.35, "bader_charges_e": {"Al1": 2.16, "C2": -0.62, "C5": 0.02, "C9": -0.62, "C12": 0.02, "C16": 0.01, "C20": 0.48, "O22": -1.43, "C23": 0.27, "N26": -1.09, "C27": 0.28, "C31": 0.28}, "work_function_eV": {"clean": 4.87, "with_it": 4.07}, "d_band_centre_of_the_bonded_atoms_when_clean_eV": -1.54, "largest_move_of_a_slab_atom_Å": 0.31, "wavenumbers_cm-1": "35 65 69 78 88 98 100 106 126 141 146 153 172 189 202 208 212 217 233 249 287 292 308 322 336 365 412 439 476 495 512 541 565 579 613 803 835 874 891 895 913 922 931 983 985 1006 1011 1033 1073 1080 1121 1147 1156 1159 1169 1205 1217 1221 1276 1298 1350 1352 1353 1357 1367 1382 1387 1392 1402 1416 1423 1425 1427 1432 1434 1440 1444 1445 1447 1451 2858 2863 2865 2866 2891 2900 2904 2909 2913 2915 2928 2929 2939 2939 2954 2966 2983 3004 3005 3014 3053 3059", "poses_and_their_eV_above_it_on_the_structures_mesh": [["Al to 1 Al and 1 Ni; O to 1 Al; N to 1 Al", 0.0], ["Al to 1 Al and 1 Ni; O to 1 Al; N to 1 Al", 0.14], ["Al to 2 Al and 1 Ni; O to 1 Al; N to 1 Al", 0.31], ["O to 1 Al", 0.33]], "structure_Å": "Al1 0.00 0.00 2.28; C2 -1.79 -0.25 3.17; H3 -1.64 0.19 4.18; H4 -2.61 0.34 2.72; C5 -2.21 -1.71 3.32; H6 -3.15 -1.83 3.89; H7 -2.38 -2.18 2.34; H8 -1.44 -2.31 3.84; C9 1.34 -0.70 3.60; H10 0.80 -1.55 4.06; H11 1.34 0.08 4.40; C12 2.77 -1.13 3.30; H13 3.36 -0.33 2.82; H14 2.79 -1.99 2.61; H15 3.33 -1.44 4.20; C16 -1.24 3.23 3.50; H17 -1.88 2.36 3.71; H18 -1.67 3.77 2.65; H19 -1.26 3.89 4.38; C20 0.18 2.80 3.19; H21 0.58 2.22 4.05; O22 0.23 1.89 2.06; C23 1.04 4.04 3.00; H24 0.56 4.73 2.28; H25 1.06 4.55 3.98; N26 2.45 3.85 2.53; C27 3.21 5.05 2.98; H28 2.77 5.96 2.54; H29 3.19 5.12 4.08; H30 4.26 4.96 2.64; C31 3.09 2.66 3.13; H32 2.58 1.75 2.78; H33 4.13 2.62 2.80; H34 3.05 2.71 4.23; Al(s) 0.14 2.15 0.20; Ni(s) 0.15 -0.39 -0.17; Al(s) 2.53 3.80 0.31"}, "run_times": ["a search for a fragment's poses with the learned potential PET-MAD (146 atoms): 1,700 s on 16 vCPUs (Intel Xeon).", "relaxations with a learned potential, and not DFT (146 atoms): 37 s on one shared H100.", "rev-vdW-DF2 relaxation of a slab, 5 runs (112 to 146 atoms): 39 to 1,304 s each on 16 vCPUs (AMD EPYC, Intel Xeon).", "rev-vdW-DF2 single point on a slab, with a search for lower electronic states, 3 runs (112 to 146 atoms): 30 to 600 s each on 16 vCPUs (AMD EPYC, Intel Xeon).", "r²SCAN+rVV10 single point on a slab, with a search for lower electronic states, 2 runs (112 to 146 atoms): 181 to 604 s each on 16 vCPUs (AMD EPYC, Intel Xeon).", "optB88-vdW single point on a slab, with a search for lower electronic states, 2 runs (112 to 146 atoms): 49 to 109 s each on 16 vCPUs (AMD EPYC, Intel Xeon).", "RPBE single point on a slab, with a search for lower electronic states, 2 runs (112 to 146 atoms): 39 to 78 s each on 16 vCPUs (AMD EPYC).", "rev-vdW-DF2 force constants of an adsorbate by finite differences in the DFT code, 6 runs (146 atoms): 901 to 2,545 s each on 16 vCPUs (AMD EPYC, Intel Xeon)."]}